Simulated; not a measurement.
{"material": "amorphous Hf₆₄Al₂₉Zr₇ oxide", "family": "amorphous high-κ oxides", "design": {"base": "Hf", "second": "Al", "second_percent": 29, "third": "Zr", "third_percent": 7, "fourth": null, "fourth_percent": 0, "nitrogen": 0}, "nominal_atomic_percent": {"Al": 10.16, "Hf": 22.42, "O": 64.97, "Zr": 2.45}, "method": "One cell of this glass, which learned potentials quenched from the melt and DFT then relaxed. One cell's values scatter about the glass's. Springs kept the hot anions from pairing. So fast a quench leaves more disorder than a real glass has, and the composition may really crystallise or unmix. VASP then calculated the cells in r²SCAN+rVV10 at one k-point, without spin. A cell counts as relaxed if no force is over 0.15 eV/Å. A learned potential proposes how the ions follow a strain or a field, and directions in which it slides are pinned. That can leave one cell's modulus a fifth too high. The moduli are Voigt's averages, an upper bound. Neighbours are counted within 1.32 times the cation's usual distance to its three nearest anions, and their means are over the cations. The mean bond length averages each kind of bond's median. The formation energy is from the elements' crystals and molecules, whose runs had their own cutoff and k-meshes, with no correction. The electrons' responses are plain r²SCAN's. The spectrum is of independent electrons on a finer mesh, with the empty bands raised by HSE06's shift. Tauc's line is fitted where α is 30,000 to 200,000 per cm, and no gap is given where it ends well below the cells' lowest transitions. The index is at 633 nm, from ε∞ in a finite field, with that spectrum's dispersion.", "check_against_measurements": {"summary": "Against measurements on dense films and bulk glasses of oxides and oxynitrides, this method's mean error, and its root-mean-square error in a change, were: density 1% low and 5% (45 cases); Young's modulus 18% low and 21% (29 cases); index 1% high and 3% (34 cases); dielectric constant κ 3% low and 37% (76 cases); Tauc gap 13% low and 23% (31 cases, and 1 with no value). Over amorphous materials of all sorts, they were 1% high and 2% for 50 bond lengths, and 1% high and 13% for 53 coordination numbers. No formation energy or thermal conductivity was compared.", "properties": {"density": {"bar": "met", "least_change_taken_as_resolved": "12%"}, "Young's modulus": {"bar": "missed, with an error in a change of 21% (23% among films), against a bar of 11% and 64% for predicting no change", "least_change_taken_as_resolved": "26%"}, "refractive index": {"bar": "missed, with an error in a change of 4.1% among films, against a bar of 3.5% and 19% for predicting no change", "least_change_taken_as_resolved": "7%"}, "dielectric constant κ": {"bar": "missed, with an error in a change of 37% (45% among films), against a bar of 15% and 90% for predicting no change", "least_change_taken_as_resolved": "57%"}, "Tauc gap": {"bar": "missed, with an error in a change of 23%, against a bar of 9% and 39% for predicting no change", "least_change_taken_as_resolved": "26%"}, "mean bond length": {"bar": "missed, with an error in a change of 2.7% among films, against a bar of 2% and 22% for predicting no change", "least_change_taken_as_resolved": "4%"}, "mean coordination number": {"bar": "missed, with an error in a change of 13% (15% among films), against a bar of 10% and 69% for predicting no change", "least_change_taken_as_resolved": "17%"}}}, "atoms_in_the_cell": {"Al": 10, "Hf": 23, "O": 65, "Zr": 2}, "density_g_per_cm3": 7.722, "youngs_modulus_gpa": 158.139, "mean_coordination": 5.771, "mean_bond_length_angstrom": 2.03, "formation_energy_ev_per_atom": -3.595, "static_dielectric_constant": 16.07, "refractive_index": 1.999, "tauc_gap_ev": 5.613, "bulk_modulus_gpa": 122.1, "shear_modulus_gpa": 61.574, "electronic_dielectric_constant": 3.889, "hse06_gap_between_levels_at_gamma_ev": 5.542, "failures": [], "structure_from_the_learned_potential": {"cubic_cell_side_angstrom": 10.679, "positions_angstrom": {"Al": [[5.636, 2.584, 9.09], [0.704, 1.769, 9.2], [3.596, 5.824, 5.11], [1.717, 6.751, 7.472], [4.841, 7.011, 7.658], [7.428, 5.474, 7.046], [10.383, 4.767, 6.465], [1.372, 9.273, 5.224], [1.278, 4.774, 10.343], [4.731, 2.881, 5.982]], "Hf": [[6.459, 5.51, 9.757], [7.9, 0.541, 1.542], [2.87, 4.417, 2.408], [1.279, 1.614, 5.758], [4.427, 10.224, 0.04], [6.938, 1.463, 4.567], [0.284, 9.419, 0.043], [9.014, 9.901, 5.101], [5.294, 2.618, 1.228], [2.553, 3.794, 7.729], [8.778, 3.164, 10.571], [3.793, 10.592, 3.995], [8.152, 2.419, 7.416], [6.034, 8.153, 1.972], [1.76, 1.223, 1.871], [9.81, 3.573, 3.334], [2.406, 9.708, 7.919], [9.023, 6.334, 0.92], [6.489, 4.87, 3.776], [3.09, 7.284, 10.263], [6.512, 10.032, 7.732], [9.39, 7.902, 8.216], [9.251, 6.885, 4.25]], "O": [[4.464, 7.147, 5.813], [1.561, 8.273, 6.594], [0.173, 10.528, 5.644], [2.583, 8.91, 3.967], [6.143, 8.111, 7.221], [1.078, 3.457, 2.438], [2.764, 10.454, 5.95], [1.379, 7.665, 0.65], [9.697, 7.681, 10.262], [7.774, 3.214, 3.834], [7.165, 1.995, 0.292], [8.931, 8.097, 6.106], [8.031, 6.359, 8.503], [9.345, 2.334, 1.655], [4.706, 1.458, 10.272], [8.222, 9.488, 8.44], [5.306, 9.281, 3.671], [4.749, 4.454, 4.98], [0.03, 8.43, 4.256], [7.77, 4.744, 0.489], [3.287, 2.582, 1.597], [2.053, 1.114, 3.855], [0.462, 9.162, 8.667], [6.625, 1.309, 8.246], [10.298, 6.881, 2.405], [0.989, 9.858, 1.976], [5.069, 4.281, 2.386], [10.666, 6.275, 7.365], [2.898, 2.837, 5.924], [4.642, 9.978, 8.624], [8.536, 1.035, 6.053], [4.429, 3.005, 7.815], [4.263, 8.166, 1.039], [5.246, 3.947, 10.301], [6.844, 10.034, 5.674], [4.939, 6.794, 9.561], [2.629, 9.428, 10.043], [7.345, 6.088, 5.355], [10.467, 2.412, 4.675], [0.68, 3.39, 6.989], [2.585, 5.478, 6.551], [1.653, 3.238, 9.552], [2.609, 6.012, 3.644], [10.268, 4.778, 0.128], [7.104, 7.077, 0.666], [5.774, 5.453, 7.663], [9.658, 2.191, 8.958], [9.219, 10.163, 0.627], [0.899, 0.852, 10.678], [10.295, 5.166, 4.743], [3.523, 0.122, 1.877], [1.973, 5.736, 9.024], [8.737, 4.282, 6.811], [8.377, 0.305, 3.509], [2.578, 5.384, 0.75], [5.732, 6.718, 3.388], [3.181, 7.693, 8.187], [7.287, 3.631, 8.904], [4.903, 1.349, 4.974], [6.157, 1.445, 2.643], [6.564, 2.868, 6.092], [8.347, 5.508, 2.909], [7.865, 8.315, 3.668], [1.593, 1.016, 7.886], [6.297, 9.947, 0.932]], "Zr": [[6.233, 8.033, 5.105], [1.383, 7.955, 2.648]]}}, "structure_relaxed_by_dft": {"cubic_cell_side_angstrom": 10.637, "positions_angstrom": {"Al": [[5.615, 2.579, 9.058], [0.705, 1.757, 9.155], [3.564, 5.829, 5.088], [1.704, 6.736, 7.444], [4.817, 6.993, 7.643], [7.379, 5.412, 7.038], [10.356, 4.747, 6.437], [1.387, 9.252, 5.195], [1.28, 4.747, 10.326], [4.706, 2.884, 5.959]], "Hf": [[6.429, 5.508, 9.74], [7.869, 0.548, 1.528], [2.875, 4.386, 2.417], [1.271, 1.623, 5.729], [4.399, 10.172, 0.051], [6.904, 1.442, 4.556], [0.288, 9.367, 0.044], [9.0, 9.865, 5.067], [5.259, 2.595, 1.221], [2.547, 3.793, 7.715], [8.742, 3.158, 10.516], [3.79, 10.56, 3.956], [8.141, 2.413, 7.383], [6.002, 8.119, 1.984], [1.717, 1.23, 1.858], [9.756, 3.577, 3.307], [2.424, 9.676, 7.878], [8.99, 6.305, 0.926], [6.465, 4.83, 3.789], [3.071, 7.249, 10.233], [6.489, 9.999, 7.695], [9.353, 7.867, 8.185], [9.222, 6.858, 4.24]], "O": [[4.445, 7.139, 5.797], [1.574, 8.242, 6.553], [0.187, 10.493, 5.631], [2.589, 8.887, 3.938], [6.135, 8.077, 7.208], [1.065, 3.435, 2.414], [2.774, 10.419, 5.916], [1.35, 7.606, 0.644], [9.643, 7.652, 10.22], [7.746, 3.177, 3.776], [7.121, 1.995, 0.274], [8.865, 8.059, 6.065], [7.992, 6.323, 8.474], [9.313, 2.301, 1.622], [4.685, 1.441, 10.218], [8.207, 9.472, 8.398], [5.301, 9.25, 3.665], [4.695, 4.449, 4.949], [0.039, 8.408, 4.241], [7.729, 4.718, 0.507], [3.254, 2.574, 1.564], [2.044, 1.119, 3.834], [0.468, 9.093, 8.626], [6.596, 1.319, 8.189], [10.257, 6.853, 2.407], [0.998, 9.813, 1.964], [5.045, 4.252, 2.384], [10.614, 6.259, 7.335], [2.883, 2.839, 5.897], [4.605, 9.934, 8.574], [8.514, 1.036, 6.019], [4.414, 2.987, 7.78], [4.222, 8.117, 1.073], [5.219, 3.938, 10.26], [6.825, 10.005, 5.651], [4.934, 6.812, 9.539], [2.609, 9.377, 10.014], [7.315, 6.041, 5.351], [10.41, 2.414, 4.648], [0.679, 3.372, 6.974], [2.549, 5.463, 6.511], [1.65, 3.219, 9.527], [2.582, 6.023, 3.615], [10.226, 4.753, 0.142], [7.071, 7.045, 0.67], [5.723, 5.429, 7.644], [9.622, 2.177, 8.908], [9.177, 10.107, 0.636], [0.889, 0.834, 10.622], [10.274, 5.145, 4.721], [3.511, 0.136, 1.853], [1.957, 5.699, 8.987], [8.717, 4.267, 6.784], [8.345, 0.29, 3.485], [2.58, 5.361, 0.762], [5.711, 6.673, 3.389], [3.164, 7.648, 8.162], [7.262, 3.635, 8.853], [4.883, 1.349, 4.978], [6.109, 1.411, 2.641], [6.549, 2.914, 6.031], [8.325, 5.468, 2.906], [7.832, 8.263, 3.631], [1.593, 1.008, 7.85], [6.27, 9.9, 0.925]], "Zr": [[6.229, 7.993, 5.1], [1.403, 7.887, 2.644]]}}, "run_times": ["melt and quench on the learned potential PET-MAD-S 1.6 (with VASP's single points, to correct its pressure), 6 runs (97 to 100 atoms): 6,585 to 10,537 s each on 4 vCPUs (AMD EPYC).", "r²SCAN+rVV10 relaxation in VASP, 6 runs (97 to 100 atoms): 393 to 998 s each on 16 vCPUs (AMD EPYC, Intel Xeon).", "r²SCAN response to a field in VASP, 4 runs (97 to 100 atoms): 861 to 1,939 s each on 16 vCPUs (AMD EPYC, Intel Xeon).", "r²SCAN+rVV10 force constants in VASP, 4 runs (97 to 100 atoms): 506 to 724 s each on 16 vCPUs (AMD EPYC, Intel Xeon).", "r²SCAN+rVV10 elastic constants in VASP, 5 runs (97 to 100 atoms): 1,069 to 1,395 s each on 16 vCPUs (AMD EPYC, Intel Xeon).", "HSE06 levels in VASP, 4 runs (97 to 100 atoms): 140 to 329 s each on 16 vCPUs (AMD EPYC, Intel Xeon).", "r²SCAN optical spectrum in VASP, 4 runs (97 to 100 atoms): 426 to 978 s each on 16 vCPUs (AMD EPYC, Intel Xeon).", "r²SCAN+rVV10 elastic constants in VASP, with no result: 1,427 s on 16 vCPUs (AMD EPYC)."]}